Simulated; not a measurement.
{"formula": "Ge14Si15P3", "space_group": "P1", "property": "Bader charges", "method": {"name": "r²SCAN, with Bader's analysis of the density", "program": "our DFT code", "known_error": "In our tests on over 100 crystals, our DFT code's and VASP's mean charges of an element differed by 0.01 e in the median, and by about 0.3 e at most, in perchlorates, where our DFT code's match a calculation with all the electrons."}, "notes": ["Sites are numbered by element in the order of the structure's list, and are given only where an element's atoms differ by 0.05 e or more.", "A Bader charge is not an oxidation state: in a salt it's usually smaller, and in an alloy it also counts how the atoms share the space.", "Our own script averages the atoms' charges, and gives any maximum of the density on a bond between two like atoms of a non-metal or metalloid to those atoms.", "Electrons between the atoms, as in an electride, count as an atom's unless the density has a maximum there."], "values": {"mean_charges_e": {"Ge": -0.11, "Si": 0.34, "P": -1.17}, "charges_of_unlike_sites_e": {"Ge1": -0.17, "Ge2": -0.23, "Ge3": -0.13, "Ge4": 0.16, "Ge5": -0.09, "Ge6": 0.17, "Ge7": -0.27, "Ge8": -0.06, "Ge9": -0.11, "Ge10": -0.26, "Ge11": 0.03, "Ge12": -0.16, "Ge13": -0.27, "Ge14": -0.19, "Si1": 0.45, "Si2": 0.27, "Si3": 0.46, "Si4": 0.17, "Si5": 0.29, "Si6": 0.2, "Si7": 0.13, "Si8": 0.56, "Si9": 0.14, "Si10": 0.1, "Si11": 0.2, "Si12": 0.92, "Si13": 0.36, "Si14": 0.19, "Si15": 0.62, "P1": -1.14, "P2": -0.9, "P3": -1.47}, "mean_basin_volumes_Å3": {"Ge": 22.3, "Si": 18.8, "P": 25.6}}, "structure": {"cell": {"a": 5.564, "b": 7.762, "c": 15.56, "alpha": 88.6, "beta": 88.38, "gamma": 88.39}, "sites": [["Ge", "1a", 0, 0, 0], ["Ge", "1a", 0.0008, 0.4848, 0.501], ["Ge", "1a", 0.0322, 0.5175, 0.7543], ["Ge", "1a", 0.2482, 0.0357, 0.6132], ["Ge", "1a", 0.2343, 0.5042, 0.1274], ["Ge", "1a", 0.2788, 0.5074, 0.623], ["Ge", "1a", 0.5009, 0.2579, 0.8785], ["Ge", "1a", 0.4981, 0.2467, 0.1296], ["Ge", "1a", 0.5109, 0.7714, 0.6213], ["Ge", "1a", 0.7283, 0.7514, 0.2515], ["Ge", "1a", 0.7799, 0.2699, 0.7541], ["Ge", "1a", 0.766, 0.7713, 0.7485], ["Ge", "1a", 0.9872, 0.5065, 0.0007], ["Ge", "1a", 0.9767, 0.4866, 0.2556], ["Si", "1a", -0.0071, -0.0085, 0.2525], ["Si", "1a", 0.0227, 0.0141, 0.7491], ["Si", "1a", 0.2289, -0.0109, 0.3758], ["Si", "1a", 0.257, 0.0075, 0.8728], ["Si", "1a", 0.264, 0.5187, 0.8796], ["Si", "1a", 0.2443, 0.4854, 0.3738], ["Si", "1a", 0.4714, 0.7352, 0.3774], ["Si", "1a", 0.4851, 0.7522, 0.1265], ["Si", "1a", 0.5096, 0.7619, 0.8762], ["Si", "1a", 0.483, 0.2315, 0.3817], ["Si", "1a", 0.735, 0.7603, 0.0019], ["Si", "1a", 0.7434, 0.2369, 0.5004], ["Si", "1a", 0.7495, 0.2533, 0.002], ["Si", "1a", 0.7359, 0.2346, 0.2565], ["Si", "1a", 0.7372, 0.7399, 0.4912], ["P", "1a", 0.2387, -0.0032, 0.1291], ["P", "1a", 0.5393, 0.2552, 0.6314], ["P", "1a", 0.9618, -0.0218, 0.4903]], "relaxed_in": "r²SCAN", "starting_structure": "a calculated one from the Open Quantum Materials Database"}, "ground_state": {"method": "r²SCAN", "program": "our DFT code", "energy_above_hull_meV_per_atom": 94, "magnetic_order": "none"}, "run_times": {"this_property": ["Our DFT code, r²SCAN single point with Bader charges (32 atoms, 140 k-points): 2.0 min on 16 vCPUs (AMD EPYC)."]}}